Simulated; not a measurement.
{"formula": "AuBS2", "space_group": "C2/c", "property": "Mössbauer parameters", "of": {"nucleus": "197Au"}, "method": {"name": "r²SCAN+rVV10", "program": "dft", "known_error": "Those of linear gold(I) were 11 to 38% too small, and those of square-planar gold(III) up to 1.9 mm/s off, most of all where the measured one is near zero."}, "notes": ["Spin–orbit coupling is left out, which can move the gradients at and beside Au. In our tests it moved some heavy elements' by next to nothing, and Bi's in Bi₂Se₃ by over half.", "The remaining notes are on the crystal's structure and ground state.", "The gap in r²SCAN+rVV10 is typically 20 to 30% too narrow, by our tests."], "structure": {"cell": {"a": 7.129, "b": 9.767, "c": 5.203, "beta": 113.86}, "sites": [["Au", "4e", 0, 0.0742, 0.25], ["B", "4e", 0, 0.4957, 0.25], ["S", "8f", 0.1489, 0.3944, 0.5882]], "relaxed_in": "r²SCAN+rVV10", "starting_structure": "a calculated one from the Alexandria database"}, "values": {"sites": {"Au": {"isomer_shift_mm_per_s": null, "quadrupole_splitting_mm_per_s": -4.64, "Vzz_1e21_V_per_m2": -43.7, "asymmetry": 0.07, "Vzz_axis": "towards a neighbouring S"}}}, "ground_state": {"method": "r²SCAN+rVV10", "program": "dft", "energy_above_hull_meV_per_atom": 74, "magnetic_order": "none"}, "notes_on_the_results": {"notes": ["The parameters are for atoms at rest. Velocities are for the γ ray of 77.3 keV. The splitting has the sign of eQVzz, for the ground level's tabulated quadrupole moment Q of +547 mb (Stone, IAEA, INDC(NDS)-0833, 2021).", "At Au the isomer shift comes out as +1.63 mm/s.", "By Löwdin's projections in the DFT code, Au's d orbitals hold 9.70 electrons, and dxy + dx²−y² − (dxz + dyz)/2 − dz² is +0.23, with z along the axis of Vzz. These counts move charge from anions to cations, so they compare only between sites with like neighbours, and to about 0.03 electron. A positive imbalance makes Vzz more positive, but uneven p orbitals, which aren't counted, often outweigh it.", "The isomer shift is against a source in Pt, from the density at the nucleus by a straight line that is fitted to the measured shifts of 12 sites. It misses those by nearly a fifth of their range, so the shift isn't given as a value."]}, "run_times": {"this_property": ["r²SCAN+rVV10 single point with electric field gradients (8 atoms, 252 k-points): 12 s on 4 vCPUs (Intel Xeon).", "r²SCAN+rVV10 single point (8 atoms, 252 k-points): 19 s on 4 vCPUs (AMD EPYC).", "Together these used 2.1 vCPU-minutes."]}}